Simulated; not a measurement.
{"formula": "Mg3PtO2(BO3)2", "space_group": "C2/m", "property": "refractive index and optical absorption", "method": {"name": "r²SCAN by independent particles, moved to HSE06's gap, without excitons, local fields, phonons or spin–orbit coupling", "program": "dft", "known_error": "In our tests on 54 crystals with direct gaps over 1.2 eV, it missed the refractive index measured below the gap by 3% on average, while Abbe numbers were about a quarter too high, and absorption near the edge was often only half the measured."}, "notes": ["If p, d or f levels of Pt form a band edge, spin–orbit coupling mixes them, which can brighten a weak or forbidden transition, though not one that parity forbids.", "If this gap lies between the filled and the empty d levels of Pt, excitations within that shell can absorb light far below it.", "The onsets share the error of HSE06's gap. We have no test on such crystals, and in our tests on nine compounds of Pd, Pt or Ir without moments, none an oxide, fluoride or chloride, HSE06 missed the measured gap by 0.3 eV on average, either way.", "Coordinates of k are in the reciprocal axes of the conventional cell.", "The remaining notes are on the crystal's structure and ground state.", "In our tests on compounds of Rh, Ir, Pd, Pt or Au with oxygen or a halogen, the gap in r²SCAN was typically 30 to 50% narrower than HSE06's, which may itself be too wide."], "structure": {"cell": {"a": 16.818, "b": 3.118, "c": 5.214, "beta": 90.37}, "sites": [["Mg", "2a", 0, 0, 0], ["Mg", "4i", 0.185, 0, 0.3338], ["Pt", "2d", 0, 0.5, 0.5], ["B", "4i", 0.3503, 0, 0.1572], ["O", "4i", 0.0589, 0, 0.342], ["O", "4i", 0.3088, 0, 0.38], ["O", "4i", 0.3223, 0, 0.9164], ["O", "4i", 0.4363, 0, 0.1704]], "relaxed_in": "r²SCAN", "starting_structure": "a calculated one from the Open Quantum Materials Database"}, "values": {"refractive_index_at_long_wavelengths": 1.93, "electronic_permittivity": 3.72, "refractive_index_at_589_nm": 1.98, "refractive_index_at_589_nm_by_polarisation": {"at 31° from a": 1.91, "along b": 2.0, "at 32° from c": 2.02}, "birefringence_at_long_wavelengths": 0.096, "birefringence_at_589_nm": 0.11, "abbe_number": 25, "onset_of_direct_absorption_at_1_per_μm_eV": 4.56, "onset_above_band_gap_eV": 0.46, "onset_of_direct_absorption_at_10_per_μm_eV": 4.63, "direct_absorption_at_589_nm_per_μm": 0, "efficiency_of_an_ideal_solar_cell_0.5_μm_thick_by_direct_absorption_percent": 0.0}, "ground_state": {"method": "r²SCAN", "program": "dft", "energy_above_hull_meV_per_atom": 0, "magnetic_order": "none"}, "notes_on_the_results": {"notes": ["Every transition is moved up by 1.47 eV, which makes the least direct gap 4.30 eV, as in HSE06. The band gap in HSE06 is 4.09 eV, and without phonons nothing is absorbed between the two.", "The transition across r²SCAN's least direct gap, at a point near k = (0, 0.51, 0), is forbidden or nearly so: its Kane energy 2|p|²/m is under 0.01 eV. The first transition at that point whose mean Kane energy is 1 eV or more lies 3.03 eV higher.", "The polarisations' onsets lie close together: their spread, from where one reaches 1 per μm to where all do, is 0.04 eV.", "Up to 11 eV, the mean ε₂, smoothed, has peaks of 4.7 at 5.0 eV, 3.6 at 7.1 eV and 2.4 at 10.3 eV.", "Spin–orbit coupling, which is left out, widens the band gap by 0.08 eV, but hardly changes the least direct one."]}, "run_times": {"this_property": ["HSE06 single point with band energies (14 atoms, 100 k-points, bands at 8 k-points): 18 s on 16 vCPUs (AMD EPYC).", "r²SCAN single point with independent-particle optics, 2 runs (14 atoms, 120 k-points): 11 s (1 k-point for the optics, 26 empty bands) and 2.0 min (40 empty bands) on 4 vCPUs (AMD EPYC).", "Together these used 14 vCPU-minutes."]}}